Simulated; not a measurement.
{"formula": "C12H14CuN4O5", "space_group": "C2", "property": "relaxed structure and formation energy", "method": {"name": "r²SCAN+rVV10", "program": "dft", "known_error": "On molecular and organic crystals with hydrogen in our tests, none with a Hubbard U, it put 14 formation energies 0.1 eV per atom below their measured enthalpies, and made volumes 5% too small, on average. Its competing phases and elements may have used one too. Put on one zero, their energies agreed within 0.13 meV per atom in nine of ten, but about one magnetic run in fifty ended in another state."}, "notes": ["The hull is built from a list of measured and predicted phases of these elements, in the same method. Most of those were relaxed by a learned potential and then loosely by DFT, which in a few left the potential's cell as it was.", "In our tests the cohesive energies of 22 transition metals missed by 0.4 eV per atom on average, and a compound carries its elements' errors in proportion.", "The formation energy leaves out zero-point energy, which matters with so much hydrogen, and in our tests those of compounds rich in N–H bonds lay 0.06 to 0.19 eV per atom below their measured enthalpies.", "An organic compound can lie far above the hull and still keep, since its bonds change only over high barriers.", "The groups are judged by their atoms' distances, and leave out bonds to metals.", "A label such as C1 counts that element's sites, in the structure's order.", "The formation energy is relative to fcc Cu, graphite, O₂ molecules, N₂ molecules and H₂ molecules.", "Our list of phases has no other structure of this formula, so none was compared.", "r²SCAN binds monovalent Cu in oxides too weakly against divalent Cu and the metal, by about 0.1 eV for each Cu atom in our test against measurement. So it makes Cu₂O unstable against CuO and Cu, though the real one is stable.", "Its gap is called direct or indirect in the zone of the magnetic cell, which is twice as large as the crystal's primitive cell and folds its bands.", "Without a U, the gap in r²SCAN+rVV10 of a compound with moments on an open d shell can be several times too narrow.", "r²SCAN+rVV10 can choose the wrong magnetic order, or give one to a crystal that really has none."], "values": {"formation_energy_eV_per_atom": -0.368, "energy_above_hull_meV_per_atom": 169, "cohesive_energy_eV_per_atom": 4.89, "band_gap_eV": 1.82, "gap_is_direct": true, "least_direct_gap_eV": 1.82, "density_g_per_cm3": 1.81, "volume_Å3_per_atom": 9.12, "magnetic_order": "antiferromagnetic", "kind_of_order_is_decided_in_this_method": true, "net_moment_μB_per_formula_unit": 0.0, "covalent_groups_of_non_metals_per_formula_unit": {"C2O4": 1, "C5H6N2": 2, "H2O": 1}, "dimensions_of_bonding": 1, "is_polar": true, "nearest_neighbours_Å": {"O–H": 0.97, "N–H": 1.01, "C–H": 1.08, "C–O": 1.24, "C–N": 1.34, "Cu–N": 1.97}, "neighbours": {"Cu": "2 N at 1.97 Å and 3 O (2 at 2.02 and 1 at 2.23 Å) [CuN₂O₃ square pyramid]", "C1": "2 O at 1.24 and 1.27 Å (126° apart) and 1 C at 1.56 Å", "C2 and C3": "1 H at 1.08 Å, 1 N at 1.35 Å and 1 C at 1.37 to 1.38 Å (N–C–C 123°)", "C4": "1 N at 1.34 Å and 2 C at 1.41 Å", "C5 and C6": "1 H at 1.08 Å and 2 C at 1.37 to 1.41 Å (C–C–C 120°)", "O1": "2 H at 0.97 Å (105° apart) and 1 Cu at 2.23 Å", "O2": "1 C at 1.27 Å and 1 Cu at 2.02 Å (C–O–Cu 117°)", "O3": "1 C at 1.24 Å", "N1": "2 H at 1.01 and 1.02 Å (118° apart) and 1 C at 1.34 Å", "N2": "2 C at 1.35 Å (117° apart) and 1 Cu at 1.97 Å", "H1": "1 O at 0.97 Å, facing 1 O at 1.79 Å (O–H···O 176°)", "H2 and H3": "1 N at 1.01 to 1.02 Å, facing 1 O at 1.85 to 1.92 Å (N–H···O 165 to 170°)", "H4, H5, H6 and H7": "1 C at 1.08 Å"}, "lowest_mixture_of_other_formulas": [{"formula": "NH4CH2O2N", "space_group": "Ibam", "share_of_atoms": 0.458, "formation_energy_eV_per_atom": -0.731, "structure_is_from": "the Materials Project"}, {"formula": "C", "share_of_atoms": 0.278}, {"formula": "(NH4)2CO3·H2O", "space_group": "Pnma", "share_of_atoms": 0.236, "formation_energy_eV_per_atom": -0.855, "structure_is_from": "OQMD"}, {"formula": "Cu", "share_of_atoms": 0.028}], "energy_above_that_mixture_meV_per_atom": 169}, "measured": ["Measured at an unlisted temperature: a = 16.644 Å, b = 6.357 Å, c = 6.752 Å and β = 108.12° (Inorganic Chemistry, 2000; COD 4327629). The relaxed volume is 3.3% smaller. In the measured cell, the relaxed fractional coordinates put every atom but H within 0.12 Å of its measured place, and every H within 0.18 Å. A measured place of H is often rough, above all where it was found with X-rays, which hardly see H and put it too near the atom that it is bonded to.", "Measured: volume 9.43 Å³/atom (293 K, diffraction)."], "structure": {"cell": {"a": 16.596, "b": 6.108, "c": 6.791, "beta": 107.47}, "sites": [["Cu", "2a", 0, 0.0114, 0], ["C", "4c", 0.0052, 0.8362, 0.3897], ["C", "4c", 0.1588, 0.7835, 0.0741], ["C", "4c", 0.1732, 0.1149, 0.2432], ["C", "4c", 0.2029, 0.3912, 0.7129], ["C", "4c", 0.2416, 0.5832, 0.6679], ["C", "4c", 0.2432, 0.7377, 0.156], ["O", "2a", 0, 0.3767, 0], ["O", "4c", 0.0122, 0.012, 0.7129], ["O", "4c", 0.0286, 0.6616, 0.3305], ["N", "4c", 0.1197, 0.3572, 0.6368], ["N", "4c", 0.1228, 0.9699, 0.1138], ["H", "4c", 0.0082, 0.4734, 0.1185], ["H", "4c", 0.0826, 0.4661, 0.5364], ["H", "4c", 0.0916, 0.2222, 0.673], ["H", "4c", 0.1171, 0.6672, 0.972], ["H", "4c", 0.1427, 0.2625, 0.2731], ["H", "4c", 0.2042, 0.7073, 0.5667], ["H", "4c", 0.2319, 0.0846, 0.8814]], "relaxed_in": "r²SCAN+rVV10", "before_relaxation": {"source": "a measured one from the Crystallography Open Database", "space_group": "C2", "cell": {"a": 16.644, "b": 6.357, "c": 6.752, "beta": 108.12}, "sites": [["Cu", "2a", 0, 0, 0], ["C", "4c", 0.0037, 0.8387, 0.3878], ["C", "4c", 0.1606, 0.7883, 0.0774], ["C", "4c", 0.1756, 0.106, 0.246], ["C", "4c", 0.2006, 0.3926, 0.7085], ["C", "4c", 0.2389, 0.5785, 0.6634], ["C", "4c", 0.2454, 0.7453, 0.1594], ["O", "2a", 0, 0.3642, 0], ["O", "4c", 0.0111, 0.0108, 0.7131], ["O", "4c", 0.0227, 0.6705, 0.3225], ["N", "4c", 0.1172, 0.3584, 0.6289], ["N", "4c", 0.1242, 0.9653, 0.1182], ["H", "4c", 0.007, 0.4545, 0.13], ["H", "4c", 0.081, 0.4565, 0.545], ["H", "4c", 0.092, 0.2385, 0.661], ["H", "4c", 0.124, 0.6845, 0.98], ["H", "4c", 0.15, 0.2425, 0.274], ["H", "4c", 0.204, 0.6845, 0.567], ["H", "4c", 0.231, 0.1105, 0.872]]}}, "notes_on_the_results": {"notes": ["DFT reaches this structure both by itself and after a learned potential has taken the relaxation's first steps. No distortion of lower symmetry was looked for, except any that an order of spins or orbitals brings, so the crystal may be unstable against one.", "The strongest bonds, judged by their lengths, form chains, and the shortest contact between those is O–H at 1.79 Å. Between atoms other than H it is O–O at 2.77 Å."]}, "run_times": {"relaxation_and_ground_state": ["The learned potential PET-MAD, first guess at the structure, which DFT may not use (36 atoms): 17 s on 4 vCPUs (Intel Xeon).", "r²SCAN+rVV10 single point, 12 runs: from 9 s (36 atoms, 36 k-points, light settings) to 29 s (72 atoms, 24 k-points, spin-polarised, light settings) on 16 vCPUs (AMD EPYC), summing to 3.5 min.", "r²SCAN+rVV10 relaxation, 5 runs (spin-polarised): from 23 s (36 atoms, 24 k-points, 7 steps) to 54 s (72 atoms, 60 k-points, 3 steps) on 16 vCPUs (AMD EPYC), summing to 3.0 min.", "r²SCAN+rVV10 single point with band energies, 2 runs (72 atoms, 60 k-points, spin-polarised): 84 s (bands at 28 k-points) and 1.9 min (bands at 57 k-points) on 16 vCPUs (AMD EPYC).", "Together these used 2.7 vCPU-hours."]}}